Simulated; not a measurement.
{"formula": "CsAu", "space_group": "Pm-3m", "property": "relaxed structure and ground state", "method": {"name": "PBE+D3", "program": "dft", "in_general": "The crystal is relaxed with density functional theory in a plane-wave PAW code, using PBE+D3, with spin. That is PBE, a GGA functional, with the D3(BJ) correction for dispersion forces. DFT starts from a learned potential's guess (PET-MAD or PET-OMat) where that lies near the starting structure, and from the starting structure too where the guess goes far. A few collinear magnetic orders are tried wherever a moment survives, and the relaxation keeps the starting symmetry unless such an order lowers it. All this is at 0 K, for perfectly ordered crystals, without zero-point energy, spin–orbit coupling or a Hubbard U."}, "structure": {"cell": {"a": 4.24}, "sites": [["Cs", "1a", 0, 0, 0], ["Au", "1b", 0.5, 0.5, 0.5]], "relaxed_in": "PBE+D3", "starting_structure": "a measured one from the Crystallography Open Database", "before_relaxation": {"space_group": "Pm-3m", "cell": {"a": 4.258}, "sites": [["Cs", "1a", 0, 0, 0], ["Au", "1b", 0.5, 0.5, 0.5]]}}, "values": {"volume_Å3_per_atom": 38.11, "density_g_per_cm3": 7.19, "formation_energy_eV_per_atom": -0.221, "band_gap_eV": 0.95, "least_direct_gap_eV": 1.54, "magnetic_order": "none"}, "measured": ["Measured at 293 K: a = 4.258 Å (Zachwieja, Zeitschrift für anorganische und allgemeine Chemie 619, 1095, 1993; COD 1517937). The relaxed volume is 1.3% smaller."], "notes_on_the_results": {"notes": ["Relaxed CsAu: space group Pm-3m, 2 atoms in the primitive cell, 38.11 Å³ per atom, 7.19 g/cm³", "Neighbours: Cs has 8 Au at 3.67 Å and 6 Cs at 4.24 Å. Au has 8 Cs at 3.67 Å [cube].", "Formation energy: −0.221 eV per atom, from bcc Cs (space group Im-3m) and fcc Au (space group Fm-3m).", "Magnetism: no moments survive from a start with parallel spins.", "Band gap (PBE+D3): 0.95 eV, indirect, from R to X. The least direct gap is 1.54 eV, at R."]}, "run_times": {"this_calculation": ["PBE+D3 single point (2 atoms, 108 k-points, spin-polarised): 1 s on 4 vCPUs (AMD EPYC).", "PBE+D3 relaxation, 2 runs (2 atoms): 2 s (108 k-points, 5 steps) and 3 s (500 k-points, 4 steps) on 4 vCPUs (AMD EPYC).", "PBE+D3 single point with band energies, 2 runs (2 atoms, 108 k-points): 1 s (bands at 50 k-points) and 1 s (bands at 5 k-points) on 4 vCPUs (AMD EPYC).", "s-dftd3, D3 dispersion energies at several volumes (2 atoms): 1 s on 4 vCPUs (AMD EPYC).", "Together these used 36 vCPU-seconds."]}}